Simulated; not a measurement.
{"film": "amorphous In–Ga oxide (In:Ga = 2:1)", "defect": "an oxygen vacancy", "method": "Plane-wave PAW DFT in VASP 6.6.1, with the potentials In_d, Ga_d_GW, Zn, O and H, at 450 eV, in a periodic amorphous cell of about 72 metal atoms, made self-consistent at the one k-point (¼, ¼, ¼). Each run begins with a rough one in PBEsol, which in a charged cell gives a BRMIX warning, as it starts from neutral atoms. Every run is a single point at a structure that r²SCAN relaxed in our DFT code, in a cell that a learned potential had quenched. A defect's structure is a minimum from a search about one site. It needn't be the lowest there, nor its charge the stable one. The cell has one defect for about 100 O, and a uniform background cancels any charge. Its O are matched to the perfect film's by the least movement, which also names any vacant site, and a distance from the defect is from the nearest of that site and its H. r²SCAN and LAK are meta-GGAs, and HSE06 is a screened hybrid. A shift is a core electron's binding energy, as XPS sees it, less its element's mean in the perfect cell. An initial-state shift has no hole, and is that of the depth of r²SCAN's 1s level, for the metals too. A shift with the hole comes from the cost in total energy of taking an electron from one atom's O 1s, In 3d, Ga 2p or Zn 2p shell and out of the cell, while the valence electrons relax, without spin, and the atoms and the other core electrons are held. That cost less the 1s level's depth is set against its mean over eight O, or two atoms of that metal, drawn at random from the perfect cell, and the difference is added to the initial-state shift. A defect's cell is aligned with the perfect one on the levels of the half of the atoms that lie furthest from the defect. The atoms described are any hydroxyl's O, the nearest metal to any H on metal and, where electrons are trapped, the nearby metal or pair of metals whose spheres gain most s electrons in r²SCAN. Beside an H, those must also match the metals that hold the electrons in our DFT code. If that leaves no O or no metal, the most changed one is added, which is that within 4 Å whose 1s level the defect moves most, up or down. In, Ga and Zn count as bonded to O within 2.65, 2.35 and 2.5 Å, and to H within 2.45, 2.2 and 2.25, and H to O within 1.3.", "film's_making": "The film is modelled by 8 cubic, periodic and stoichiometric cells of 180 atoms, with no surface and no hydrogen of their own. A learned potential cooled each from a melt, at 10 K/ps from 1,900 to 700 K, at no pressure. r²SCAN relaxed the cells to zero pressure, though a cube keeps a shear stress of about 1 GPa, and aged them: it put a vacancy (neutral, and +2) or a proton at each O, or a hydride beside each metal atom, relaxed, undid that and relaxed again, and kept any form that was over 0.04 eV lower with no O–O or metal–metal bond. A wider search can still find lower ones. A sputtered or ALD film isn't made so, and its structure may differ.", "known_errors": "An initial-state shift can have the wrong sign beside a defect: in our first 450 or so defects, r²SCAN's hole added 0.4 to 1.0 eV at a hydroxyl, and took 0.3 to 1.0 eV from a metal with trapped electrons, 0.2 ± 0.1 from a hydride's metal and 0.1 ± 0.2 from an O beside a vacancy. Beside a charged defect that was alone, with no free carriers, the shifts would be roughly 0.2 eV higher for each positive charge and lower for each negative one, which can be 100% of them, and that isn't added. The few drawn atoms leave the zero of the shifts with a hole unsure by about 0.04 eV, or 8% of a shift of 0.5 eV. In five defects' cells, a cutoff of 600 eV or four k-points moved r²SCAN's shifts by at most 0.01 eV, or 2% of their mean size. Between gases, such shifts were within about 5% of those of PySCF with all electrons, though each metal had only two or three gases. No larger cell was tried, and no second code has repeated a film.", "lab_check": "Against hydroxyls' measured O 1s shifts in eight crystalline hydroxides and oxyhydroxides, r²SCAN's were 14% (0.16 eV) off on average, mostly too small, which passes our bar of 25%. LAK's and HSE06's were 12% off. In amorphous InGaZnO₄, ZnGa₂O₄ and ZnAl₂O₄, seven separations of O 1s from a metal's line, less the same in that metal's own oxide, were 92% (0.23 eV) off in r²SCAN, which misses that bar, though the sources themselves scatter by 0.1 to 0.3 eV. The shifts of metal–metal bonds in GaSe and InSe had the right sign and were 33% too small, but are too few for a test. No shift at a vacancy or a hydride was checked.", "series": "XPS shifts: oxygen vacancies in amorphous In–Ga oxide (In:Ga = 2:1)", "cell": {"name": "cell 5, site 160", "atoms_with_no_defect": "In48 Ga24 O108", "side_Å": 13.2, "film's_density_g/cm³": 6.44}, "charge": "+2", "metals_about_the_vacant_site_in_the_perfect_film": "In3Ga", "atoms_within_4_Å_of_the_defect_or_described_below,_by_their_numbers_in_this_cell,_xyz_in_Å": "the vacant site: 0.00 0.00 0.00; O 118: -0.02 -0.57 2.24; O 97: 0.35 -2.30 0.23; In 2: 0.09 1.60 -1.78; Ga 64: 1.56 0.33 1.88; In 20: -1.49 -1.71 1.11; In 32: 1.33 -1.63 -1.49; O 114: 1.70 0.33 -2.01; O 99: -2.70 -0.54 -0.32; O 172: 2.72 0.03 0.53; O 89: -1.66 2.12 -0.70; O 78: 1.50 2.81 -0.72; O 171: -0.74 0.16 -3.21; Ga 48: -3.12 1.19 -0.03; O 157: 1.35 2.13 2.25; In 40: 3.29 1.43 -0.98; O 142: -0.47 -2.98 -2.34; O 178: -2.58 -0.95 2.86; In 26: 0.71 3.80 0.94", "about_this_form": ["The perfect film here is a lower form of the cell, to which the search for this defect led, though the drawn atoms are the first form's.", "The film doesn't go back once this defect is undone, so its changes include a lasting rearrangement."], "atoms": [{"line": "O 1s of atom 89", "is": "the most changed O within 4 Å", "neighbours_(and_how_many_O_each_metal_has)": "Ga at 1.86 Å (4 O), In at 2.11 Å (5 O), In at 2.11 Å (6 O)", "from_the_defect_Å": 2.78, "in_the_perfect_film": "Ga at 1.87 Å (4 O), In at 2.10 Å (6 O), In at 2.13 Å (6 O)", "moved_from_there_Å": 0.38, "initial-state_shift_in_r²SCAN_eV": 0.42, "of_which_the_change_from_the_perfect_film_eV": 0.57, "shift_with_the_hole_eV": {"r²SCAN": 0.47, "LAK": 0.5, "HSE06": 0.49}}, {"line": "In 3d of atom 20", "is": "the most changed metal within 4 Å", "neighbours": "O at 2.08, 2.12, 2.17, 2.20, 2.21 and 2.62 Å; nearest metal Ga at 3.13 Å", "from_the_defect_Å": 2.52, "in_the_perfect_film": "O at 2.07, 2.09, 2.10, 2.19 and 2.21 Å; nearest metal Ga at 3.30 Å", "moved_from_there_Å": 0.37, "initial-state_shift_in_r²SCAN_eV": 0.1, "of_which_the_change_from_the_perfect_film_eV": 0.5, "shift_with_the_hole_eV": {"r²SCAN": 0.05, "LAK": 0.07, "HSE06": 0.06}}], "other_atoms_within_4_Å": {"columns": "the atom (and its neighbours), its distance from the defect in Å, its initial-state shift in r²SCAN, and the change in that from the perfect film, in eV", "rows": ["O 118 (InGa2) 2.31 0.37 0.53", "O 97 (In3) 2.33 -0.38 0.45", "In 2 (5 O, was 6 O) 2.39 0.57 0.41", "Ga 64 (4 O) 2.47 -0.03 0.17", "In 32 (5 O, was 6 O) 2.57 -0.02 0.01", "O 114 (In3, was In3Ga) 2.66 -0.09 -0.41", "O 99 (In2Ga) 2.77 0.12 0.34", "O 172 (InGa2) 2.77 -0.05 0.01", "O 78 (In3) 3.27 0.20 0.11", "O 171 (In3Ga) 3.29 0.56 0.17", "Ga 48 (4 O) 3.34 0.20 0.15", "O 157 (InGa2) 3.38 0.23 -0.07", "In 40 (6 O) 3.72 0.23 -0.21", "O 142 (In3Ga, was In3) 3.81 -0.10 0.36", "O 178 (In3Ga, was In2Ga) 3.97 0.07 0.48", "In 26 (5 O) 3.97 0.21 -0.07"]}, "initial-state_shifts_in_r²SCAN_of_the_cell's_107_O": {"mean_change_from_the_perfect_film_of_the_11_within_4_Å_eV": 0.23, "greatest_eV": {"here": 0.97, "at_the_same_sites_in_the_perfect_film": 0.82}, "number_over_+0.8_eV": {"here": 2, "at_the_same_sites_in_the_perfect_film": 2}}, "rough_addition_to_the_shifts_beside_the_defect_if_it_were_alone,_with_no_background_or_free_carriers,_as_a_point_charge_in_the_film's_calculated_static_permittivity_eV": 0.34, "mean_seconds_for_one_hole_on_16_vCPUs,_with_the_last_two_starting_from_r²SCAN's_orbitals": {"the start in PBEsol": 270, "r²SCAN": 417, "LAK": 531, "HSE06": 2176}, "run_times": ["r²SCAN ground state, with core levels and field gradients, in VASP, 2 runs (179 to 180 atoms): 646 to 797 s each on 16 vCPUs (AMD EPYC).", "single points with a core hole in r²SCAN, then LAK, then HSE06, in VASP, 2 runs (179 atoms): 2,405 to 4,389 s each on 16 vCPUs (Intel Xeon).", "LAK ground state, with core levels and field gradients, in VASP (179 atoms): 782 s on 16 vCPUs (Intel Xeon).", "HSE06 ground state, with core levels and field gradients, in VASP (179 atoms): 3,830 s on 16 vCPUs (AMD EPYC)."]}